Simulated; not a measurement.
{"formula": "MgCd2P2", "space_group": "P-3m1", "property": "relaxed structure and formation energy", "method": {"name": "r²SCAN", "program": "dft", "known_error": "On compounds other than oxides and halides in our tests, it missed measured formation enthalpies by 0.06 eV per atom and volumes by 1.6% on average. Its competing phases and elements may have used any of our builds. Put on one zero, their energies agreed within 0.13 meV per atom in nine of ten, but about one magnetic run in fifty ended in another state."}, "notes": ["A learned potential took the relaxation's first steps, and DFT finished it. No distortion of lower symmetry was looked for, except any that an order of spins or orbitals brings, so the crystal may be unstable against one.", "The hull is built from a list of measured and predicted phases of these elements, in the same method. Most of those were relaxed by a learned potential and then loosely by DFT, which in a few left the potential's cell as it was.", "The formation energy is relative to hcp Mg, hcp Cd and black P (measured enthalpies usually start from red P or else from white P, which lies higher).", "Our list of phases has no other structure of this formula, so none was compared."], "values": {"formation_energy_eV_per_atom": -0.316, "energy_above_hull_meV_per_atom": 59, "cohesive_energy_eV_per_atom": 2.44, "band_gap_eV": 0.73, "gap_is_direct": false, "least_direct_gap_eV": 1.03, "density_g_per_cm3": 5.02, "volume_Å3_per_atom": 20.6, "magnetic_order": "none", "dimensions_of_bonding": 3, "is_polar": false, "nearest_neighbours_Å": {"Cd–P": 2.61, "Mg–P": 2.84}, "neighbours": {"Mg": "6 P at 2.84 Å [MgP₆ octahedron, angles 85 to 95°]", "Cd": "4 P (3 at 2.61 and 1 at 2.84 Å) and 3 Cd at 3.04 Å [CdP₄ tetrahedron]", "P": "4 Cd (3 at 2.61 and 1 at 2.84 Å) and 3 Mg at 2.84 Å"}, "shortest_distances_of_other_pairs_Å": {"Mg–Cd": 3.46}, "lowest_mixture_of_other_formulas": [{"formula": "Cd3P2", "space_group": "P4_2/nmc", "share_of_atoms": 0.667, "formation_energy_eV_per_atom": -0.15, "structure_is_from": "the Materials Project"}, {"formula": "Mg3P2", "space_group": "Ia-3", "share_of_atoms": 0.333, "formation_energy_eV_per_atom": -0.824, "structure_is_from": "the Materials Project"}], "energy_above_that_mixture_meV_per_atom": 59}, "structure": {"cell": {"a": 4.182, "c": 6.8}, "sites": [["Mg", "1a", 0, 0, 0], ["Cd", "2d", "1/3", "2/3", 0.3637], ["P", "2d", "1/3", "2/3", 0.7808]], "relaxed_in": "r²SCAN", "before_relaxation": {"source": "a calculated one from the Open Quantum Materials Database", "space_group": "P-3m1", "cell": {"a": 4.197, "c": 6.795}, "sites": [["Mg", "1a", 0, 0, 0], ["Cd", "2d", "1/3", "2/3", 0.3616], ["P", "2d", "1/3", "2/3", 0.7839]]}}, "notes_on_the_results": {"notes": ["Through its 6 P, Mg shares edges with 6 Mg and 6 Cd, and corners with 12 Cd. Through its 4 P, Cd shares edges with 3 Mg and 3 Cd, and corners with 6 Mg and 6 Cd (Cd–P–Cd 107°).", "The relaxed crystal is itself among the listed phases, one built by analogy with a form of CaCd₂P₂.", "No moments survive from a start with parallel spins.", "The band gap is indirect, from a point near k = (0.06, 0.04, 0.01) to a point near k = (0.43, 0, 0.33). The least direct gap lies at Γ. Here k is in the reciprocal axes of the conventional cell.", "At its size, the gap in r²SCAN is typically 20 to 40% too narrow, by our tests, and can be under half the real one."]}, "run_times": {"relaxation_and_ground_state": ["The learned potential PET-MAD, first guess at the structure, which DFT may not use (5 atoms): 17 s on 4 vCPUs (Intel Xeon).", "r²SCAN single point, 2 runs (5 atoms): 10 s (450 k-points) and 14 s (144 k-points, spin-polarised) on 4 vCPUs (Intel Xeon).", "r²SCAN relaxation (5 atoms, 240 k-points, 5 steps): 12 s on 4 vCPUs (Intel Xeon).", "r²SCAN single point with band energies, 3 runs (5 atoms, 288 k-points): from 7 s (bands at 36 k-points) to 19 s (bands at 175 k-points) on 4 vCPUs (Intel Xeon), summing to 37 s.", "Together these used 6.0 vCPU-minutes."]}}